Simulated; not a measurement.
{"formula": "SrFe12O19", "space_group": "P6_3/mmc", "property": "the phonon spectrum, its stability, and the vibrational entropy and zero-point energy", "method": {"name": "harmonic phonons, starting from the crystal as relaxed in r²SCAN+U (U = 2.5 eV on Fe)", "program": "dft", "settings": {"functional": "PBEsol"}, "run_in": "PBEsol", "as_run": ["The crystal was first relaxed again in that method, from 10.86 to 9.76 Å³ per atom (10% less than in r²SCAN+U). There it has lost its gap, so these are the phonons of another electronic state. Its largest moment there is 3.32 μB, where r²SCAN+U gave 3.96."], "by_quantity": ["standard entropy: PBEsol, harmonic, at 298 K, on the crystal relaxed again in that; relaxed again to a volume 10% smaller than its ground state's", "heat capacity: PBEsol, harmonic, at constant volume, at 298 K, on the crystal relaxed again in that; relaxed again to a volume 10% smaller than its ground state's", "highest phonon at Γ without LO–TO splitting: PBEsol, harmonic, on the crystal relaxed again in that; relaxed again to a volume 10% smaller than its ground state's"], "in_general": "Force constants come from frozen waves, after relaxing the crystal again if the functional is another, and the LO–TO splitting from Born charges. Anharmonicity is left out, so a structure that heat keeps stable can have imaginary modes. Soft modes depend strongly on the cell, and therefore on the functional. Nine in ten simple crystals' entropies lie within 6% of measured ones (76 tests; CRC Handbook; Robie and Hemingway, 1995). The DFT code gives the forces and Born charges. Our own scripts find the force constants and frequencies at the calculated wavevectors. phonopy interpolates between them, and the scripts sum over its modes."}, "notes": ["Dispersion: the lowest and highest modes' frequencies in cm⁻¹ along three lines from Γ, in the reciprocal axes of the conventional cell, up to the wave that doubles the primitive cell. A point with * is interpolated."], "caution": "Some of these results are doubtful; see the notes after them.", "structure": {"cell": {"a": 5.901, "c": 23.041}, "sites": [["Sr", "2c", "1/3", "2/3", 0.25], ["Fe", "2a", 0, 0, 0], ["Fe", "2b", 0, 0, 0.25], ["Fe", "4f", "1/3", "2/3", 0.5272], ["Fe", "4f", "1/3", "2/3", 0.6909], ["Fe", "12k", 0.1688, 0.3376, 0.1092], ["O", "4e", 0, 0, 0.1521], ["O", "4f", "1/3", "2/3", 0.0553], ["O", "6h", 0.8181, 0.6362, 0.25], ["O", "12k", 0.1569, 0.3138, 0.5526], ["O", "12k", 0.4957, 0.9914, 0.1514]], "relaxed_in": "r²SCAN+U (U = 2.5 eV on Fe)", "starting_structure": "a measured one from the Crystallography Open Database"}, "values": {"has_no_imaginary_phonon_by_PBEsol": "True (relaxed again to a volume 10% smaller than its ground state's)", "lowest_optical_phonon_at_Γ_(negative_if_imaginary)_by_PBEsol_in_cm⁻¹": "47 (relaxed again to a volume 10% smaller than its ground state's)", "highest_phonon_at_Γ_without_the_LO_shift_by_PBEsol_in_cm⁻¹": "634 (relaxed again to a volume 10% smaller than its ground state's)", "lowest_phonon_among_the_waves_that_double_the_cell_(negative_if_imaginary)_by_PBEsol_in_cm⁻¹": "25 (relaxed again to a volume 10% smaller than its ground state's)", "most_imaginary_phonon_(negative_or_0_if_there_is_none)_by_PBEsol_in_cm⁻¹": "0 (relaxed again to a volume 10% smaller than its ground state's)", "top_of_the_phonon_spectrum_by_PBEsol_in_cm⁻¹": "634 (relaxed again to a volume 10% smaller than its ground state's)", "mean_phonon_frequency_by_PBEsol_in_cm⁻¹": "328 (relaxed again to a volume 10% smaller than its ground state's)", "ratio_of_the_lowest_phonon_gap's_upper_edge_to_its_lower_(1_if_there_is_no_gap)_by_PBEsol": "1.05 (relaxed again to a volume 10% smaller than its ground state's)", "zero-point_energy_by_PBEsol_in_meV_per_atom": "61.1 (relaxed again to a volume 10% smaller than its ground state's)", "vibrational_entropy_at_298_K_by_PBEsol_in_J/(K·mol_of_atoms)": "19.7 (relaxed again to a volume 10% smaller than its ground state's)", "harmonic_heat_capacity_at_298_K_by_PBEsol_in_J/(K·mol_of_atoms)": "19.9 (relaxed again to a volume 10% smaller than its ground state's)"}, "notes_on_the_results": {"notes": ["Harmonic phonons with PBEsol, by frozen waves at 4 distinct wavevectors, interpolated by phonopy from a superlattice that is at least 11 Å across. The k-mesh here reaches 39 Å, and not a metal's usual 48 or more, to fit in a usual run's memory and time. The softest waves were calculated again with more k-points. The crystal was first relaxed again in that method, from 10.86 to 9.76 Å³ per atom (10% less than in r²SCAN+U). There it has lost its gap, so these are the phonons of another electronic state. Its largest moment there is 3.32 μB, where r²SCAN+U gave 3.96. The electrons are smeared by 0.15 eV, which weakens any anomaly that comes from the Fermi surface.", "Structure in PBEsol: {\"group\": \"P6_3/mmc\", \"cell\": {\"a\": 5.675, \"c\": 22.394}, \"sites\": [[\"Sr\", \"2c\", \"1/3\", \"2/3\", 0.25], [\"Fe\", \"2a\", 0, 0, 0], [\"Fe\", \"2b\", 0, 0, 0.25], [\"Fe\", \"4f\", \"1/3\", \"2/3\", 0.5262], [\"Fe\", \"4f\", \"1/3\", \"2/3\", 0.6928], [\"Fe\", \"12k\", 0.1661, 0.3322, 0.1107], [\"O\", \"4e\", 0, 0, 0.1636], [\"O\", \"4f\", \"1/3\", \"2/3\", 0.0564], [\"O\", \"6h\", 0.8134, 0.6268, 0.25], [\"O\", \"12k\", 0.1575, 0.315, 0.5559], [\"O\", \"12k\", 0.5013, 1.0026, 0.1546]]} Neighbours: Sr has 12 O (6 at 2.70 and 6 at 2.84 Å) [SrO₁₂ anticuboctahedron]. Fe1 and Fe5 have 6 O at 1.92 to 2.04 Å [FeO₆ octahedron, angles 84 to 96°]. Fe2 has 5 O (3 at 1.83 and 2 at 1.94 Å) [FeO₅ trigonal bipyramid]. Fe3 has 4 O at 1.85 Å [FeO₄ tetrahedron]. Fe4 has 6 O (3 at 1.84 and 3 at 1.93 Å) [FeO₆ octahedron, angles 81 to 100°]. O1 and O2 have 4 Fe at 1.85 to 2.04 Å. O3 has 3 Fe (1 at 1.83 and 2 at 1.93 Å) and 2 Sr at 2.84 Å. O4 has 4 Fe (1 at 1.85, 1 at 1.99 and 2 at 2.01 Å). O5 has 3 Fe (1 at 1.84 and 2 at 1.92 Å) and 1 Sr at 2.70 Å. The shortest Fe–Fe distance is 2.56 Å and Sr–Fe 3.28 Å.", "Stability: no mode is imaginary at the wavevectors that were calculated, and the interpolation finds none between them, though it can miss a weak instability to a uniform strain.", "At Γ the optical modes are at 47 (×2), 54 (×2), 90 (×2), 92 (×2), 94, 99 (×2), 102, 113, 124 (×2), 125, 134 (×2), 138, 138, 140 (×2), 142, 146 (×2), 148 (×2), 148, 154, 161, 161 (×2), 168 (×2), 169, 171, 175 (×2), 178 (×2), 178, 181, 186 (×2), 190 (×2), 195 (×2), 199, 199 (×2), 200, 218, 221 (×2), 226, 233 (×2), 240 (×2), 241 (×2), 243 (×2), 243, 246, 248 (×2), 249 (×2), 272 (×2), 275 (×2), 275, 282, 283, 284 (×2), 286, 287, 289, 290 (×2), 305 (×2), 306, 309, 313, 318 (×2), 319 (×2), 323 (×2), 326, 330 (×2), 331, 331 (×2), 333 (×2), 337, 337, 338 (×2), 338 (×2), 342 (×2), 349, 367, 371 (×2), 372 (×2), 378 (×2), 382 (×2), 391, 392 (×2), 395, 395 (×2), 398, 399, 402 (×2), 406, 408 (×2), 428, 434, 442, 443 (×2), 443 (×2), 444, 446, 447, 447, 501 (×2), 503 (×2), 509, 512 (×2), 512, 517 (×2), 524 (×2), 530 (×2), 534 (×2), 535, 539 (×2), 547, 549, 558, 559, 564 (×2), 566, 567 (×2), 579, 587, 592 (×2), 593 (×2), 597 (×2), 598 (×2), 617, 618, 625, 626, 634 and 634 cm⁻¹. No mode elsewhere is higher.", "On the zone's boundary, where a wave doubles the cell, the lowest mode at each point is 25 cm⁻¹ at A, 77 cm⁻¹ at M and 78 cm⁻¹ at L. The softest has 62% of its kinetic energy on Fe and 28% on O, and moves the atoms mostly perpendicular to c.", "Branches, with each element's share of their kinetic energy: 148 from 0 to 456 cm⁻¹ (50% O, 46% Fe); 44 from 479 to 634 cm⁻¹ (90% O, 10% Fe). The gap between them is 23 cm⁻¹ wide, and the frequency of its upper edge is 1.05 times that of its lower edge.", "The mean frequency is 328 cm⁻¹. By element it is 104 for Sr, 240 for Fe and 396 for O. At 298 K the root-mean-square displacement along one axis, averaged over all directions, is 0.097 Å for Sr, 0.071 Å for Fe and 0.083 Å for O.", "The zero-point energy is 61.1 meV per atom, and the vibrational free energy, with it, is 35 meV per atom at 298 K, −53 at 600 K and −226 at 1000 K. At 298 K the entropy is 19.7 and the heat capacity at constant volume 19.9 J/(K·mol of atoms), which is 80% of 3R. These leave out anharmonicity, thermal expansion, the electrons' part and the spins' part.", "Along (ζ, 0, 0), ζ = 0: 0 (×3), 47 (×2), 54 (×2), 90 (×2), 92 (×2), 94, 99 (×2), 102, 113, 124 (×2), 125, 134 (×2), 138, 138, 140 (×2), …, 618, 625, 626, 634, 634; ζ = 1/4*: 50, 56, 67, 73, 74, 78, 84, 90, 98, 100, 101, 107, 108, 109, 112, …, 617 (×2), 617, 618, 626, 627; ζ = 1/2: 77, 80, 96, 97, 98, 99, 99, 102, 105, 106, 107, 108, 110, 116, 120, …, 610, 612, 614, 615, 620.", "Along (ζ, ζ, 0), ζ = 0: as above; ζ = 1/3*: 88 (×2), 94, 96, 100 (×2), 108 (×2), 110 (×2), 111 (×2), 115, 115, 116, 120 (×2), 125, 131 (×2), 132 (×2), 135, …, 600, 610 (×2), 611, 612, 617; ζ = 1/2: 77, 80, 96, 97, 98, 99, 99, 102, 105, 106, 107, 108, 110, 116, 120, …, 610, 612, 614, 615, 620.", "Along (0, 0, ζ), ζ = 0: as above; ζ = 1/4*: 13 (×2), 25, 38 (×2), 63 (×2), 75, 83 (×2), 96 (×2), 99 (×2), 111, 113, 125 (×2), 133 (×2), 133, 138, 138, …, 618, 625, 626, 634, 634; ζ = 1/2: 25 (×4), 50 (×2), 74 (×4), 98 (×4), 113 (×2), 129 (×4), 138 (×2), 143 (×4), 143 (×2), 154 (×4), 156 (×2), 159 (×2), 170 (×2), 175 (×4), 180 (×2), …, 592 (×4), 598 (×4), 618 (×2), 625 (×2), 634 (×2).", "In PBEsol the crystal relaxed again to a volume 10% smaller than its ground state's. So a difference from a value for the ground state's structure may be partly the structure's."], "on_the_method": {"caveats": ["In PBEsol the crystal relaxed again to a volume 10% smaller than its ground state's. So a difference from a value for the ground state's structure may be partly the structure's."]}}, "run_times": {"this_calculation": ["PBEsol single point (64 atoms, 16 k-points, spin-polarised): 40 s on 4 vCPUs (AMD EPYC).", "PBEsol single point, 31 runs (64 atoms, spin-polarised): from 80 s to 6.0 min (both of those: 96 k-points) on 16 vCPUs, summing to 88 min.", "PBEsol single point, 85 runs (128 atoms, spin-polarised): from 3.0 min to 23 min (both of those: 48 k-points) on 32 vCPUs, summing to 8.2 h.", "PBEsol relaxation (64 atoms, 98 k-points, spin-polarised, 14 steps): 5.0 min on 16 vCPUs (AMD EPYC).", "phonopy, phonon spectrum and thermal properties from given force constants (64 atoms): 6 s on 4 vCPUs (AMD EPYC).", "phonopy, phonon dispersion from given force constants (64 atoms): 2 s on 4 vCPUs (AMD EPYC).", "Together these used 286 vCPU-hours."]}}